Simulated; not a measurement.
{"formula": "Sc2Hf6Zr", "space_group": "C2/m", "property": "relaxed structure and formation energy", "method": {"name": "r²SCAN", "program": "dft", "known_error": "On alloys and other crystals with few anions or none in our tests, it missed measured formation enthalpies by 0.05 eV per atom and volumes by 1.5% on average. Its competing phases and elements may have used any of our builds. Put on one zero, their energies agreed within 0.13 meV per atom in nine of ten, but about one magnetic run in fifty ended in another state."}, "notes": ["A learned potential took the relaxation's first steps, and DFT finished it. No distortion of lower symmetry was looked for, except any that an order of spins or orbitals brings, so the crystal may be unstable against one.", "The values with spin–orbit coupling rest on a further run, with no atom moved. All the others leave it out.", "The hull is built from a list of measured and predicted phases of these elements, in the same method. Most of those were relaxed by a learned potential and then loosely by DFT, which in a few left the potential's cell as it was.", "In our tests the cohesive energies of 22 transition metals missed by 0.4 eV per atom on average, and a compound carries its elements' errors in proportion.", "The states at the Fermi level are averaged over about 0.1 eV.", "A label such as Hf1 counts that element's sites, in the structure's order.", "The formation energy is relative to hcp Sc (ferromagnetic in r²SCAN, unlike the real metal; the moments lower that metal by about 40 meV per Sc atom), hcp Hf and ω-Zr (lower in r²SCAN than its usual form).", "Our list of phases has no other structure of this formula, so none was compared."], "values": {"formation_energy_eV_per_atom": 0.03, "energy_above_hull_meV_per_atom": 40, "cohesive_energy_eV_per_atom": 5.74, "band_gap_eV": 0.0, "states_at_fermi_level_per_eV_per_atom": 0.82, "unenhanced_sommerfeld_coefficient_mJ_per_K2_per_mol_of_atoms": 1.94, "density_g_per_cm3": 10.09, "volume_Å3_per_atom": 22.9, "magnetic_order": "none", "formation_energy_with_spin_orbit_eV_per_atom": 0.027, "band_gap_with_spin_orbit_eV": 0.0, "states_at_fermi_level_with_spin_orbit_per_eV_per_atom": 0.83, "dimensions_of_bonding": 3, "is_polar": false, "nearest_neighbours_Å": {"Hf–Hf": 3.11, "Sc–Hf": 3.14, "Hf–Zr": 3.16}, "neighbours": {"Sc": "6 Hf at 3.14 to 3.30 Å, 2 Zr at 3.16 Å and 4 Sc (2 at 3.18 and 2 at 3.21 Å) [anticuboctahedron]", "Hf1": "8 Hf (2 at 3.14, 4 at 3.17 and 2 at 3.21 Å), 1 Zr at 3.16 Å and 3 Sc (1 at 3.19 and 2 at 3.30 Å) [anticuboctahedron]", "Hf2": "9 Hf at 3.11 to 3.21 Å, 1 Sc at 3.14 Å and 2 Zr at 3.27 Å [cuboctahedron]", "Hf3": "10 Hf at 3.11 to 3.21 Å and 2 Sc at 3.22 Å [anticuboctahedron]", "Zr": "6 Hf (2 at 3.16 and 4 at 3.27 Å), 4 Sc at 3.16 Å and 2 Zr at 3.21 Å [cuboctahedron]"}, "lowest_mixture_of_other_formulas": [{"formula": "ScHf5", "space_group": "P-62m", "share_of_atoms": 0.733, "formation_energy_eV_per_atom": -0.006, "structure_is_from": "the Materials Project"}, {"formula": "HfZr2", "space_group": "P6/mmm", "share_of_atoms": 0.167, "formation_energy_eV_per_atom": -0.03, "structure_is_from": "OQMD"}, {"formula": "Sc", "share_of_atoms": 0.1}], "energy_above_that_mixture_meV_per_atom": 40}, "structure": {"cell": {"a": 15.4, "b": 3.207, "c": 10.666, "beta": 128.52}, "sites": [["Sc", "4i", 0.2941, 0, 0.921], ["Hf", "4i", 0.033, 0, 0.7358], ["Hf", "4i", 0.3301, 0, 0.6614], ["Hf", "4i", 0.3715, 0, 0.4108], ["Zr", "2a", 0, 0, 0]], "relaxed_in": "r²SCAN", "before_relaxation": {"source": "a calculated one from the Alexandria database", "space_group": "C2/m", "cell": {"a": 15.4, "b": 3.204, "c": 10.664, "beta": 128.63}, "sites": [["Sc", "4i", 0.2946, 0, 0.9216], ["Hf", "4i", 0.0332, 0, 0.7355], ["Hf", "4i", 0.3309, 0, 0.6624], ["Hf", "4i", 0.371, 0, 0.4102], ["Zr", "2a", 0, 0, 0]]}}, "notes_on_the_results": {"notes": ["No lower state came from starting with parallel spins."]}, "run_times": {"relaxation_and_ground_state": ["The learned potential PET-MAD, first guess at the structure, which DFT may not use (9 atoms): 14 s on 4 vCPUs (AMD EPYC).", "r²SCAN single point, 2 runs (9 atoms): 33 s (192 k-points, light settings) and 36 s (48 k-points, spin-polarised) on 4 vCPUs (Intel Xeon).", "r²SCAN single point, 3 runs (9 atoms): from 16 s to 25 s (both of those: 192 k-points, spin-polarised, light settings) on 16 vCPUs (Intel Xeon), summing to 58 s.", "r²SCAN relaxation, 2 runs (9 atoms): 21 s (192 k-points, 6 steps) and 32 s (450 k-points, 4 steps) on 16 vCPUs (Intel Xeon).", "r²SCAN single point with band energies (9 atoms, 240 k-points, bands at 320 k-points): 33 s on 16 vCPUs (Intel Xeon).", "r²SCAN single point with density of states (9 atoms, 108 k-points, 864-point k-mesh for the density of states): 19 s on 16 vCPUs (Intel Xeon).", "r²SCAN+SOC single point with density of states (9 atoms, 108 k-points, 864-point k-mesh for the density of states): 75 s on 16 vCPUs (Intel Xeon).", "Together these used 69 vCPU-minutes."]}}